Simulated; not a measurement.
{"formula": "Ba3Sr3As4P2", "space_group": "P-62m", "property": "piezoelectric response", "method": {"name": "r²SCAN+rVV10, from the Berry phases and stresses of strained cells, the Born charges and the vibrations at Γ, at 0 K, with the response to a field in r²SCAN", "program": "dft", "known_error": "In our tests of r²SCAN on three crystals like wurtzite, d₃₃ was 2 to 20% from the measured one, and a soft crystal's coefficients, or those whose electrons' and atoms' parts largely cancel, can be much further off."}, "notes": ["The coefficients are the independent ones of one domain, in Voigt's notation, with x along a and y in the plane of a and b. e is for a held strain, and d for a free crystal. Both change sign in the inverted crystal."], "caution": "The crystal's structure or ground state is in some doubt; see the notes after the results.", "structure": {"cell": {"a": 8.448, "c": 6.269}, "sites": [["Ba", "3f", 0.3005, 0, 0], ["Sr", "3g", 0.6506, 0, 0.5], ["As", "4h", "1/3", "2/3", 0.2084], ["P", "2e", 0, 0, 0.3221]], "relaxed_in": "r²SCAN+rVV10", "starting_structure": "a calculated one from the Open Quantum Materials Database"}, "values": {"largest_longitudinal_e_C_per_m2": 0.14, "largest_longitudinal_d_pC_per_N": 3.9, "largest_shear_d_pC_per_N": 7.7, "size_of_hydrostatic_d_pC_per_N": 0.0, "largest_longitudinal_g_mV_m_per_N": 42.2, "largest_thickness_coupling_k2_percent": 0.3, "largest_shear_thickness_coupling_k2_percent": 1.2, "largest_clamped_film_e31f_C_per_m2": 0.21, "largest_harvesting_figure_GPa": 0.5, "e_C_per_m2": {"e11": -0.14}, "d_pC_per_N": {"d11": -3.9}, "elastic_constants_GPa": {"C11": 70.2, "C12": 32.8, "C13": 26.5, "C33": 68.8, "C44": 24.8}}, "ground_state": {"method": "r²SCAN+rVV10", "program": "dft", "energy_above_hull_meV_per_atom": 39, "magnetic_order": "none"}, "notes_on_the_results": {"notes": ["The longitudinal e is largest in size along a, at −0.14 C/m². Of that, +0.01 comes from the electrons with the atoms held, and −0.15 from the atoms' shifts, which follow the vibration at 152 cm⁻¹ (60% As and 39% Ba, by kinetic energy).", "A plate's most nearly longitudinal thickness vibration has a coupling k² of up to 0.3%, with the plate's normal along a. Along it, the static permittivity with the cell held is 10.2, and the stiffness against stretching is 70 GPa. A shear thickness vibration's k² is up to 1.2%, with the normal along the lattice's [1 −1 0]. Its motion is along (x, y, z) = (0.50, 0.87, 0.00), with an e of 0.14 C/m² in size and a stiffness at zero field of 18.7 GPa. The static permittivity along that normal is 10.2.", "In a film that its substrate holds in the plane, the transverse coefficient e₃₁,f, which is the charge on its faces for a stretch in the plane, is up to 0.21 C/m² in size, with the film's normal along a. With that normal, e₃₁,f is +0.21 C/m² for a stretch along (x, y, z) = (0.00, 1.00, 0.00), against +0.05 for one across that. Of the +0.21, −0.02 comes from the electrons with the atoms held, and +0.23 from the atoms' shifts, which follow the vibration at 152 cm⁻¹ (60% As and 39% Ba, by kinetic energy). The harvesting figure e₃₁,f²/ε is up to 0.50 GPa, with the normal along a, where the film's relative permittivity is 10.3.", "In size, the largest longitudinal d is 3.9 pC/N, along a. The largest voltage coefficient g of a plate with electrodes on its faces, which is d over the free crystal's permittivity, both along its normal, is 42.2 mV m/N, along a. The largest shear coefficient of any cut is 7.7 pC/N in size, with the field along the lattice's [1 −1 0], and the shear in a plane that contains the field. The crystal isn't polar, so an equal pressure on all sides gives no polarisation.", "The remaining notes are on the crystal's structure and ground state.", "In r²SCAN+rVV10, a gap as narrow as this crystal's is often half the real one, or less."]}, "run_times": {"this_property": ["r²SCAN+rVV10 finite-difference Γ-point phonons with their ground state (12 atoms, 150 k-points): 2.5 min on 16 vCPUs (Intel Xeon).", "r²SCAN DFPT permittivity and Born charges with their ground state (12 atoms, 150 k-points, further k-points of its own for the field's response): 70 s on 16 vCPUs (Intel Xeon).", "r²SCAN+rVV10 single point with Berry-phase polarisation, 2 runs (12 atoms, 288 k-points): 47 to 56 s each on 4 vCPUs (Intel Xeon).", "r²SCAN+rVV10 single point with Berry-phase polarisation, 3 runs (12 atoms, 288 k-points): 21 to 70 s each on 16 vCPUs (Intel Xeon), summing to 2.2 min.", "Together these used 1.7 vCPU-hours."]}}